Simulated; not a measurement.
{"material": "amorphous Hf₀.₉Zn₀.₁O₁.₆₃N₀.₁₈ on GaN", "family": "amorphous insulators on GaN and silicon carbide", "design": {"channel": "GaN", "host": "Hf", "guest": "Zn", "share": 0.1, "nitrogen": 0.1}, "what": "one cell of amorphous Hf₀.₉Zn₀.₁O₁.₆₃N₀.₁₈", "formula": "Hf33Zn4N6O61", "method": "Quenched from the melt with the learned potential PET-MAD, which also gave the vibrations, and relaxed with its cell in r²SCAN (our DFT code). The gap with vibrations is from one snapshot, so its difference from the gap at rest is noisy. A gap is at Γ. It passes over one filled level for every 20 anions, and up to as many empty ones that are spread over fewer than ten atoms. The optical permittivity is from r²SCAN in VASP.", "check_against_measurements": {"summary": "Barriers for holes were compared with 18 photoemission values from three groups, mostly of simple oxides on GaN. A change of insulator within one group's values was 0.63 eV off, against 1.03 eV for predicting no change, but among the metal oxides alone it was hardly better than predicting no change. Barriers for electrons failed the same check (1.6 eV off, no better than no change), and oxynitrides, the interface's own dipole and the other properties are unchecked.", "properties": {"barrier for holes": {"bar": "missed, with an error in a change of 0.63 eV, where 0.5 was allowed and predicting no change gives 1.03", "least_change_taken_as_resolved": "0.65 eV"}}, "failed": {"barrier for electrons": "an error in a change of 1.63 eV, against a bar of 0.50 and 1.60 for predicting no change"}}, "known_limit": "Against 12 measured cases on GaN and SiC, ten of this method's conduction edges were within about 0.8 eV, as often high as low. MgO's was about 3 eV too low, and that of an oxide of Al and Ti 1.5 eV too high. So a change in the barrier for electrons between insulators was no better than predicting none.", "caveats": ["By our own rule, a cell is partly crystallised if its cations' strongest Bragg peak is over half a perfect crystal's. Glassy ones have 0.15 to 0.4 of it, and some lie between.", "The hybrid's gaps of these glasses can miss those of real films by about 2 eV either way. Silica's is 9.9 eV against a measured 8.9 (Afanas'ev and Stesmans, 2000), and MgO's barriers on GaN are 2.3 eV for holes and 0.1 for electrons, against a measured 1.2 and 2.8 (Supardan and colleagues, 2019)."], "quench_ps": 14.1, "partly_crystallised": true, "density_g_cm3": 8.702, "optical_permittivity_zz": 4.238, "gap_ev": {"r2scan": 3.798, "hse06": 4.767, "dielectric_dependent_pbe0": 5.388, "dielectric_dependent_pbe0_with_vibrations": 4.925}, "cations": {"Hf": {"anions_around": 6.364, "median_bond_angstrom": 2.122}, "Zn": {"anions_around": 3.75, "median_bond_angstrom": 1.97}}, "largest_force_left_ev_angstrom": 0.064, "structure_from_learned_potential": {"lattice_angstrom": [[11.134, 0.0, 0.0], [0.0, 11.134, 0.0], [0.0, 0.0, 11.134]], "sites_fractional": [["Hf", 0.5029, 0.7556, 0.4325], ["O", 0.5035, 0.2765, 0.9341], ["O", 0.2945, 0.6387, 0.3455], ["Hf", 0.9288, 0.1896, 0.6099], ["O", 0.226, 0.4135, 0.436], ["O", 0.6741, 0.8868, 0.0392], ["O", 0.722, 0.38, 0.9098], ["Zn", 0.2249, 0.0928, 0.2316], ["O", 0.185, 0.4803, 0.1905], ["O", 0.8669, 0.8032, 0.5165], ["O", 0.4218, 0.9598, 0.9877], ["O", 0.152, 0.0143, 0.9186], ["O", 0.6335, 0.1002, 0.4412], ["O", 0.6447, 0.9626, 0.2664], ["Hf", 0.6432, 0.1634, 0.2534], ["Hf", 0.038, 0.5164, 0.6349], ["Zn", 0.87, 0.4062, 0.4311], ["O", 0.5067, 0.5639, 0.4244], ["Hf", 0.8057, 0.9345, 0.162], ["Hf", 0.4486, 0.0448, 0.4823], ["O", 0.4809, 0.4573, 0.1999], ["Hf", 0.2139, 0.558, 0.9449], ["Hf", 0.1842, 0.2317, 0.4549], ["O", 0.0508, 0.1054, 0.4892], ["N", 0.5, 0.7321, 0.1847], ["O", 0.0116, 0.7184, 0.6774], ["O", 0.4959, 0.1086, 0.1606], ["Hf", 0.1179, 0.3217, 0.1062], ["O", 0.831, 0.0174, 0.5844], ["O", 0.0262, 0.5916, 0.002], ["O", 0.8902, 0.8729, 0.815], ["O", 0.5765, 0.3424, 0.7091], ["Hf", 0.6664, 0.2147, 0.8284], ["Hf", 0.2493, 0.8726, 0.9835], ["O", 0.804, 0.5296, 0.3221], ["Hf", 0.8876, 0.5797, 0.1211], ["N", 0.781, 0.2555, 0.691], ["O", 0.9798, 0.5519, 0.4626], ["Hf", 0.7303, 0.4569, 0.7228], ["Hf", 0.8617, 0.6929, 0.372], ["O", 0.932, 0.3989, 0.129], ["Hf", 0.9737, 0.0515, 0.9242], ["Hf", 0.6238, 0.4875, 0.306], ["Hf", 0.3659, 0.6021, 0.1748], ["Zn", 0.4669, 0.9584, 0.7757], ["O", 0.238, 0.2008, 0.6294], ["Hf", 0.6473, 0.6994, 0.0675], ["N", 0.6921, 0.5337, 0.1268], ["O", 0.8148, 0.6804, 0.9674], ["Hf", 0.2049, 0.7373, 0.7131], ["Hf", 0.4706, 0.9198, 0.1774], ["Hf", 0.6599, 0.2666, 0.5372], ["Hf", 0.2119, 0.0435, 0.7306], ["O", 0.7931, 0.1276, 0.9268], ["O", 0.0049, 0.6504, 0.2568], ["O", 0.6528, 0.2927, 0.1202], ["O", 0.1215, 0.7727, 0.8801], ["O", 0.3062, 0.88, 0.8024], ["O", 0.0158, 0.0748, 0.7368], ["O", 0.7271, 0.439, 0.5395], ["O", 0.0326, 0.3409, 0.5987], ["O", 0.4101, 0.7011, 0.5928], ["N", 0.0963, 0.2146, 0.2775], ["O", 0.5483, 0.1072, 0.759], ["O", 0.2602, 0.7045, 0.0646], ["O", 0.3239, 0.1518, 0.8346], ["O", 0.1407, 0.8986, 0.635], ["Hf", 0.7297, 0.9315, 0.4563], ["O", 0.4221, 0.9033, 0.3563], ["O", 0.9988, 0.2056, 0.0114], ["Zn", 0.7302, 0.8722, 0.8743], ["O", 0.2663, 0.2104, 0.098], ["O", 0.6212, 0.3177, 0.3572], ["O", 0.5656, 0.608, 0.9326], ["O", 0.1704, 0.3883, 0.9541], ["O", 0.3581, 0.4286, 0.6646], ["O", 0.3121, 0.1253, 0.3874], ["O", 0.9456, 0.9377, 0.0539], ["O", 0.3651, 0.0058, 0.6275], ["O", 0.3771, 0.5027, 0.0156], ["O", 0.8795, 0.9484, 0.3329], ["O", 0.1244, 0.5646, 0.7843], ["Hf", 0.8236, 0.2695, 0.0578], ["Hf", 0.5564, 0.4357, 0.0265], ["O", 0.6289, 0.5946, 0.693], ["O", 0.5831, 0.8337, 0.7992], ["O", 0.4744, 0.2219, 0.5427], ["N", 0.8148, 0.1331, 0.1872], ["Hf", 0.3495, 0.5307, 0.5256], ["O", 0.2797, 0.9467, 0.1565], ["Hf", 0.5028, 0.6796, 0.7725], ["Hf", 0.9607, 0.6811, 0.8574], ["Hf", 0.4062, 0.2603, 0.7053], ["Hf", 0.1366, 0.5556, 0.3443], ["N", 0.8448, 0.2359, 0.4421], ["O", 0.3301, 0.6449, 0.819], ["O", 0.1888, 0.612, 0.5627], ["O", 0.806, 0.7461, 0.1965], ["Hf", 0.9586, 0.8948, 0.6452], ["O", 0.6812, 0.747, 0.4001], ["O", 0.5673, 0.8952, 0.534], ["Hf", 0.9441, 0.1292, 0.3336], ["Hf", 0.3963, 0.1471, 0.0018], ["O", 0.8925, 0.5339, 0.7487]]}, "structure_after_r2scan": {"lattice_angstrom": [[11.151, 0.014, 0.04], [0.014, 11.008, -0.035], [0.04, -0.035, 11.211]], "sites_fractional": [["Hf", 0.5019, 0.756, 0.4335], ["O", 0.5087, 0.2692, 0.9406], ["O", 0.2932, 0.6418, 0.3441], ["Hf", 0.9279, 0.1895, 0.6113], ["O", 0.2258, 0.4139, 0.4348], ["O", 0.6752, 0.8895, 0.0401], ["O", 0.7236, 0.3766, 0.9115], ["Zn", 0.2232, 0.0938, 0.2346], ["O", 0.1832, 0.479, 0.1922], ["O", 0.8685, 0.8019, 0.517], ["O", 0.4225, 0.9574, 0.9892], ["O", 0.1528, 0.0146, 0.9188], ["O", 0.6337, 0.1002, 0.4415], ["O", 0.6434, 0.9632, 0.2655], ["Hf", 0.6419, 0.1637, 0.2538], ["Hf", 0.0377, 0.5179, 0.6352], ["Zn", 0.8689, 0.4075, 0.4336], ["O", 0.5052, 0.5634, 0.4216], ["Hf", 0.8059, 0.9331, 0.1626], ["Hf", 0.448, 0.0475, 0.4807], ["O", 0.4806, 0.4562, 0.1976], ["Hf", 0.215, 0.5569, 0.9428], ["Hf", 0.18, 0.2322, 0.4574], ["O", 0.0478, 0.1011, 0.4886], ["N", 0.5006, 0.7302, 0.1811], ["O", 0.0123, 0.7183, 0.6789], ["O", 0.4947, 0.1103, 0.1609], ["Hf", 0.1151, 0.3206, 0.1061], ["O", 0.8287, 0.0171, 0.5884], ["O", 0.0276, 0.5916, 0.0019], ["O", 0.8919, 0.8753, 0.816], ["O", 0.5751, 0.344, 0.7143], ["Hf", 0.6671, 0.2116, 0.8279], ["Hf", 0.2506, 0.8721, 0.9836], ["O", 0.8031, 0.528, 0.3223], ["Hf", 0.8884, 0.5816, 0.1205], ["N", 0.781, 0.2586, 0.6922], ["O", 0.9798, 0.5536, 0.4633], ["Hf", 0.7301, 0.4584, 0.7253], ["Hf", 0.8613, 0.693, 0.3715], ["O", 0.9305, 0.3984, 0.1277], ["Hf", 0.974, 0.0466, 0.9237], ["Hf", 0.6238, 0.4887, 0.3011], ["Hf", 0.3645, 0.601, 0.1738], ["Zn", 0.4683, 0.9589, 0.7672], ["O", 0.2359, 0.2012, 0.6306], ["Hf", 0.6475, 0.6996, 0.062], ["N", 0.6927, 0.5343, 0.1242], ["O", 0.8171, 0.6802, 0.9681], ["Hf", 0.2073, 0.7364, 0.7128], ["Hf", 0.4705, 0.92, 0.1783], ["Hf", 0.6607, 0.269, 0.5378], ["Hf", 0.2121, 0.045, 0.7326], ["O", 0.7922, 0.1212, 0.9253], ["O", 0.0045, 0.6512, 0.2567], ["O", 0.655, 0.2945, 0.1248], ["O", 0.1243, 0.7715, 0.8797], ["O", 0.3096, 0.8803, 0.8021], ["O", 0.0164, 0.0754, 0.7374], ["O", 0.7287, 0.4419, 0.544], ["O", 0.0342, 0.3403, 0.5938], ["O", 0.4088, 0.7016, 0.5933], ["N", 0.0934, 0.2169, 0.2807], ["O", 0.5516, 0.1083, 0.7471], ["O", 0.2605, 0.7028, 0.0627], ["O", 0.3293, 0.1505, 0.8341], ["O", 0.1428, 0.8983, 0.6373], ["Hf", 0.7295, 0.9314, 0.459], ["O", 0.4219, 0.9033, 0.3558], ["O", 0.9968, 0.2023, 0.0127], ["Zn", 0.7302, 0.8852, 0.8752], ["O", 0.2634, 0.2097, 0.0993], ["O", 0.6237, 0.3201, 0.359], ["O", 0.5659, 0.6062, 0.9295], ["O", 0.1684, 0.3861, 0.9548], ["O", 0.3589, 0.4292, 0.6611], ["O", 0.3105, 0.1271, 0.3895], ["O", 0.9468, 0.9344, 0.0546], ["O", 0.365, 0.0095, 0.626], ["O", 0.3771, 0.4998, 0.0144], ["O", 0.8761, 0.9462, 0.3346], ["O", 0.1252, 0.562, 0.7834], ["Hf", 0.8231, 0.2686, 0.0566], ["Hf", 0.5564, 0.4337, 0.0258], ["O", 0.6281, 0.5967, 0.6912], ["O", 0.5854, 0.8359, 0.8016], ["O", 0.4743, 0.2265, 0.5394], ["N", 0.8141, 0.1324, 0.1886], ["Hf", 0.3491, 0.5296, 0.5231], ["O", 0.2792, 0.9478, 0.1556], ["Hf", 0.5033, 0.6818, 0.772], ["Hf", 0.9624, 0.6807, 0.8588], ["Hf", 0.4075, 0.2591, 0.7022], ["Hf", 0.1369, 0.5574, 0.3442], ["N", 0.843, 0.2351, 0.4451], ["O", 0.3315, 0.6432, 0.8186], ["O", 0.1888, 0.6124, 0.5634], ["O", 0.8046, 0.7453, 0.1971], ["Hf", 0.9601, 0.8943, 0.6446], ["O", 0.6807, 0.7474, 0.4003], ["O", 0.5651, 0.8964, 0.5341], ["Hf", 0.9417, 0.129, 0.3348], ["Hf", 0.3941, 0.1446, 0.0043], ["O", 0.8928, 0.5342, 0.75]]}, "run_times": ["r²SCAN and HSE06 on the channel's crystal in our DFT code (4 atoms): 11 s on 16 vCPUs (Intel Xeon).", "melt, quench and vibrations of the glass with PET-MAD, 6 runs (104 atoms): 1,838 to 2,711 s each on 4 vCPUs (AMD EPYC).", "r²SCAN relaxation of the glass in our DFT code, 6 runs (104 atoms): 226 to 675 s each on 16 vCPUs (AMD EPYC, Intel Xeon).", "levels of the glass in our DFT code, once with HSE06 and twice with dielectric-dependent PBE0, 6 runs (104 atoms): 447 to 1,180 s each on 16 vCPUs (AMD EPYC, Intel Xeon).", "melt and quench of the insulator on the channel with PET-MAD, 10 runs (286 atoms): 739 to 1,872 s each on 16 vCPUs (AMD EPYC, Intel Xeon).", "r²SCAN relaxation of the stack in our DFT code, 10 runs (376 atoms): 419 to 1,129 s each on 16 vCPUs (AMD EPYC, Intel Xeon)."]}